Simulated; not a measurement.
{"formula": "K3NdP2S8", "space_group": "P2_1/c", "property": "band gap under pressure", "method": {"name": "r²SCAN+rVV10, from cells of slightly less and more volume with the shape and atoms relaxed, at 0 K", "program": "our DFT code", "known_error": "In our tests of r²SCAN on nine mostly stiff crystals without moments, the gap's dE/d ln V was on average 1.0 eV from the measured one and its dE/dP 7 meV per GPa, though a soft crystal's error per GPa can be many times that; none of those tests used our PAW files with 4f in the core."}, "notes": ["With 4f held in the core, the band edges are those of the other electrons, and the real crystal may have a 4f level between them.", "The remaining notes are on the crystal's structure and ground state.", "Nd is calculated as trivalent, with its 4f electrons held in the core, so their moment and levels are left out. Its PAW file is pslibrary's, regenerated with an added f projector that was set by agreement with VASP.", "The gap in r²SCAN+rVV10 is usually too narrow, but the 4f levels that are left out, above all Pr's and Tb's, can really lie inside a wide gap, and make the real one narrower still."], "caution": "Some of these results are doubtful; see the notes after them.", "values": {"gap_slope_with_pressure_meV_per_GPa": -94.7, "gap_slope_with_log_volume_eV": 1.82, "least_direct_gap_slope_with_log_volume_eV": 1.82, "hydrostatic_bulk_modulus_GPa": 19.2}, "structure": {"cell": {"a": 9.086, "b": 16.766, "c": 9.46, "beta": 89.63}, "sites": [["K", "4e", 0.1221, 0.2127, 0.1239], ["K", "4e", 0.2321, 0.0298, 0.5164], ["K", "4e", 0.3801, 0.7056, 0.8734], ["Nd", "4e", 0.2735, 0.5151, 0.4714], ["P", "4e", 0.0247, 0.5986, 0.724], ["P", "4e", 0.4927, 0.1024, 0.2486], ["S", "4e", 0.0423, 0.0225, 0.181], ["S", "4e", 0.0671, 0.6259, 0.9262], ["S", "4e", 0.1621, 0.66, 0.5908], ["S", "4e", 0.189, 0.1278, 0.8205], ["S", "4e", 0.2875, 0.6179, 0.2211], ["S", "4e", 0.3737, 0.1777, 0.3679], ["S", "4e", 0.4481, 0.5177, 0.7602], ["S", "4e", 0.461, 0.1241, 0.0358]], "relaxed_in": "r²SCAN+rVV10", "starting_structure": "a measured one from the Crystallography Open Database"}, "ground_state": {"method": "r²SCAN+rVV10", "program": "our DFT code", "energy_above_hull_meV_per_atom": 0, "band_gap_eV": 2.75, "magnetic_order_without_4f_moments": "none"}, "notes_on_the_results": {"notes": ["With 2% less and more volume (steps of 0.02 in ln V), and the shape and atoms relaxed, the pressure changes by +0.42 and −0.35 GPa, which is a bulk modulus of 19.2 GPa. Each 1% of volume changes a by 0.39%, b by 0.16% and c by 0.44%, and the angles too.", "The r²SCAN+rVV10 gap changes by −41 meV when squeezed and by +32 meV when stretched, so dE/d ln V is 1.82 eV and dE/dP is −94.7 meV per GPa.", "The gap stays direct, so the least direct gap has nearly the same slope.", "Its elastic constants didn't settle whether the structure is mechanically stable, and these results are for it with its symmetry kept."]}, "run_times": {"this_property": ["Our DFT code, r²SCAN+rVV10 relaxation in a fixed cell, 9 runs (56 atoms, 36 k-points): from 74 s (5 steps) to 3.1 min (6 steps) on 16 vCPUs, summing to 18 min.", "Our DFT code, r²SCAN+rVV10 single point with band energies, 3 runs (56 atoms, 8 k-points): from 36 s to 78 s (both of those: bands at 44 k-points) on 16 vCPUs, summing to 2.9 min.", "Together these used 5.5 vCPU-hours."]}}